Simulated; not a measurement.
{"formula": "ZrSe2", "space_group": "P6_3mc", "property": "phonon spectrum", "method": {"name": "harmonic phonons by finite displacements in r²SCAN+rVV10", "program": "The DFT code for the forces and phonopy 4.13 for the interpolation, with our own scripts for the force constants and sums", "known_error": "In our tests of r²SCAN on insulators without moments, the highest optical frequency at Γ, without any longitudinal shift, was typically 1.3% from the measured one (91 crystals) and the entropy at 298 K 1.2% (62), with nine in ten within about 6 and 4%, but one soft polar mode was 30% too low."}, "notes": ["The force constants are from frozen waves at 4 distinct wavevectors, on a superlattice that is at least 7 Å across.", "The LO–TO splitting is from Born charges and ε∞ found by perturbation theory with r²SCAN.", "The sums over the modes are given whether or not the crystal survives to each temperature, and leave out anharmonicity and thermal expansion.", "An instability between the calculated wavevectors could be missed, as could a weak one to a uniform strain.", "The Debye temperature is that of a Debye spectrum with the same mean frequency, and can lie far from the usual one, which rests on the sound waves.", "The dispersion's lines are in the reciprocal axes of the conventional cell, and run from Γ up to the wave that doubles the primitive cell. A point with * is interpolated, which is least sure for the lowest branches, and can make a real mode imaginary. At ζ = 0 the longitudinal modes have their shift for that direction. On a superlattice under 10 Å across, a low mode with * can be off by half or more, as one was in our test of HfVGe."], "caution": "Some of these results are doubtful; see the notes after them.", "values": {"has_imaginary_modes": false, "highest_frequency_cm-1": 263, "optical_frequencies_at_gamma_cm-1": [19, 19, 45, 116, 116, 116, 116, 147, 147, 148, 148, 190, 195, 251, 263], "frequencies_at_zone_boundary_cm-1": {"A": [14, 14, 14, 14, 31, 31, 116, 116, 116, 116, 148, 148, 148, 148, 193, 193, 263, 263], "M": [62, 62, 92, 93, 116, 117, 132, 134, 144, 146, 165, 168, 174, 175, 193, 193, 255, 260], "L": [62, 62, 92, 92, 117, 117, 133, 133, 145, 145, 167, 167, 174, 174, 193, 193, 257, 257]}, "dispersion_cm-1": {"(ζ, 0, 0)": {"ζ = 0": [0, 0, 0, 19, 19, 45, 116, 116, 116, 147, 147, 148, 148, 190, 195, 241, 251, 263], "ζ = 1/8*": [32, 46, 49, 53, 69, 71, 115, 116, 144, 145, 153, 161, 184, 188, 191, 242, 243, 251], "ζ = 1/4*": [55, 66, 77, 79, 113, 120, 120, 122, 135, 137, 160, 170, 180, 183, 211, 216, 241, 253], "ζ = 3/8*": [63, 68, 89, 91, 121, 122, 131, 136, 137, 139, 161, 167, 184, 186, 189, 190, 252, 258], "ζ = 1/2": [62, 62, 92, 93, 116, 117, 132, 134, 144, 146, 165, 168, 174, 175, 193, 193, 255, 260]}, "(ζ, ζ, 0)": {"ζ = 0": [0, 0, 0, 19, 19, 45, 116, 116, 116, 147, 147, 148, 148, 190, 195, 241, 251, 263], "ζ = 1/6*": [57, 65, 90, 92, 118, 124, 124, 126, 133, 134, 165, 173, 178, 182, 215, 216, 234, 245], "ζ = 1/4*": [59, 61, 110, 111, 124, 128, 138, 138, 142, 143, 172, 175, 176, 177, 198, 199, 231, 235], "ζ = 1/3*": [58, 58, 119, 120, 120, 122, 154, 154, 154, 155, 159, 159, 175, 175, 208, 211, 211, 212], "ζ = 1/2": [62, 62, 92, 93, 116, 117, 132, 134, 144, 146, 165, 168, 174, 175, 193, 193, 255, 260]}, "(0, 0, ζ)": {"ζ = 0": [0, 0, 0, 19, 19, 45, 116, 116, 116, 116, 147, 147, 148, 148, 190, 195, 263, 263], "ζ = 1/8*": [4, 4, 9, 19, 19, 44, 116, 116, 116, 116, 147, 147, 148, 148, 190, 195, 263, 263], "ζ = 1/4*": [7, 7, 17, 18, 18, 41, 116, 116, 116, 116, 147, 147, 148, 148, 191, 194, 263, 263], "ζ = 3/8*": [11, 11, 16, 16, 24, 37, 116, 116, 116, 116, 147, 147, 148, 148, 192, 193, 263, 263], "ζ = 1/2": [14, 14, 14, 14, 31, 31, 116, 116, 116, 116, 148, 148, 148, 148, 193, 193, 263, 263]}}, "density_of_states": {"bin_width_cm-1": 20, "percent_of_modes": [0, 1, 5, 9, 6, 8, 20, 9, 15, 12, 4, 4, 8, 0]}, "mean_frequency_cm-1": 147, "mean_frequency_by_element_cm-1": {"Zr": 146, "Se": 148}, "debye_temperature_of_the_mean_frequency_K": 283, "widest_gap_cm-1": 0, "zero_point_energy_meV_per_atom": 27.4, "vibrational_free_energy_meV_per_atom": {"50 K": 27, "100 K": 22, "200 K": 1, "298 K": -31, "600 K": -174, "1000 K": -423}, "vibrational_entropy_J_per_K_mol_atoms": {"50 K": 4.0, "100 K": 12.9, "200 K": 26.9, "298 K": 36.2, "600 K": 53.2, "1000 K": 65.8}, "isochoric_heat_capacity_J_per_K_mol_atoms": {"50 K": 8.2, "100 K": 17.2, "200 K": 22.5, "298 K": 23.8, "600 K": 24.7, "1000 K": 24.8}, "isochoric_specific_heat_at_298_K_J_per_g_K": 0.286, "mean_on_site_force_constant_N_per_m": {"Zr": 142, "Se": 112}, "rms_displacement_along_one_axis_at_298_K_Å": {"Zr": 0.097, "Se": 0.087}, "rms_displacement_along_one_axis_at_0_K_Å": {"Zr": 0.041, "Se": 0.041}, "rms_displacement_by_axis_at_298_K_Å": {"Zr": {"c": 0.12, "perpendicular to c": 0.083}, "Se": {"c": 0.089, "perpendicular to c": 0.086}}}, "structure": {"cell": {"a": 3.791, "c": 12.539}, "sites": [["Zr", "2b", "1/3", "2/3", 0], ["Se", "2a", 0, 0, 0.1252], ["Se", "2b", "1/3", "2/3", 0.3752]], "relaxed_in": "r²SCAN+rVV10", "starting_structure": "a calculated one from the Open Quantum Materials Database"}, "ground_state": {"method": "r²SCAN+rVV10", "program": "dft", "energy_above_hull_meV_per_atom": 6, "magnetic_order": "none"}, "notes_on_the_results": {"notes": ["The optical frequencies at Γ are without the shift of the longitudinal modes, which takes none above the highest.", "The zone's boundary is listed only where a wave doubles the cell. The softest mode there has 62% of its kinetic energy on Se and 38% on Zr, and moves the atoms mostly perpendicular to c.", "The spectrum has no gap wider than 6 cm⁻¹.", "The displacements are rough, since they rest on long waves that slide layers, chains or molecules past one another.", "The remaining notes are on the crystal's structure and ground state.", "The crystal's relaxation began in space group Cmc2_1 with 6 atoms in the primitive cell, and ended within 0.03 Å of the higher symmetry of space group P6_3mc.", "The crystal lies 6 meV per atom above another structure of this formula, one from the Materials Project in space group P-3m1.", "At its size, the gap in r²SCAN+rVV10 is typically 20 to 40% too narrow, by our tests, and can be under half the real one."]}, "run_times": {"this_property": ["r²SCAN+rVV10 single point (6 atoms, 576 k-points): 29 s on 4 vCPUs (AMD EPYC).", "r²SCAN+rVV10 single point, 21 runs: from 21 s (6 atoms, 576 k-points) to 57 s (12 atoms, 288 k-points) on 16 vCPUs (AMD EPYC), summing to 15 min.", "r²SCAN DFPT permittivity and Born charges with their ground state (6 atoms, 144 k-points, 588-point k-mesh for the density and further k-points of its own for the field's response): 79 s on 16 vCPUs (AMD EPYC).", "phonopy, phonon spectrum and thermal properties from given force constants (6 atoms): 2 s on 4 vCPUs (AMD EPYC).", "phonopy, phonon density of states from given force constants (6 atoms): 2 s on 4 vCPUs (AMD EPYC).", "phonopy, phonon dispersion from given force constants (6 atoms): 2 s on 4 vCPUs (AMD EPYC).", "Together these used 4.3 vCPU-hours."]}}